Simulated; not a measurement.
{"formula": "Sc13Mg3", "space_group": "Amm2", "property": "magnetic ground state among collinear orders", "method": {"name": "r²SCAN", "program": "dft", "known_error": "On metals with no moment on V to Ni or in an f shell in our tests, it told rightly whether a magnet has a net moment or is an antiferromagnet in 4 of 7, gave moments to 7 of 18 that have no magnetic order, and made weak magnets' moments several times too large. Its competing phases and elements may have used any of our builds. Put on one zero, their energies agreed within 0.13 meV per atom in nine of ten, but about one magnetic run in fifty ended in another state."}, "notes": ["The moments are spins alone, and a site's is that within a sphere whose radius is about 0.4 of its atom's shortest bond.", "A label such as Sc1 counts that element's sites, in the structure's order.", "r²SCAN can give a metal moments that are too large, or that the real one lacks, and can choose the wrong order."], "caution": "Some of these results are doubtful; see the notes after them.", "structure": {"cell": {"a": 6.528, "b": 10.638, "c": 11.311}, "sites": [["Sc", "2a", 0, 0, 0], ["Sc", "2a", 0, 0, 0.5002], ["Sc", "2b", 0.5, 0, 0.4994], ["Sc", "4c", 0.2457, 0, 0.7523], ["Sc", "4d", 0, 0.2548, 0.8287], ["Sc", "4e", 0.5, 0.2476, 0.8379], ["Sc", "8f", 0.2502, 0.2468, 0.5828], ["Mg", "2b", 0.5, 0, 0.0039], ["Mg", "4c", 0.2544, 0, 0.2451]], "relaxed_in": "r²SCAN", "starting_structure": "a calculated one from the Alexandria database"}, "values": {"magnetic_order": "ferromagnetic", "kind_of_order_is_decided_in_this_method": true, "net_moment_μB_per_formula_unit": 7.47, "magnetisation_T": 0.22, "site_moments_μB": {"Sc1": 0.35, "Sc2": 0.33, "Sc3": 0.33, "Sc4": 0.45, "Sc5": 0.36, "Sc6": 0.4, "Sc7": 0.3, "Mg1": 0.07, "Mg2": 0.07}, "spin_polarisation_at_fermi_level_percent": -13, "list_of_orders": [{"order": "parallel spins", "energy_meV_per_magnetic_atom": 0}, {"order": "no moments", "energy_meV_per_magnetic_atom": 27}]}, "ground_state": {"method": "r²SCAN", "program": "dft", "energy_above_hull_meV_per_atom": 40}, "notes_on_the_results": {"notes": ["By their coarse meshes of k-points, the list's energies can be several meV off.", "The polarisation is averaged over about 0.1 eV, and is negative since it favours the minority spin.", "This is the lowest state found from 13 collinear starts. The list's distances and energies, per Sc, are from rougher runs with fewer k-points, on the structure relaxed from parallel spins. With the two compared states relaxed and with the full k-points, the best other state lies 22 meV per Sc higher."]}}